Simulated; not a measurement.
{"formula": "K3In2RhO6", "space_group": "C2/m", "property": "electric field gradients and quadrupole couplings", "method": {"name": "r²SCAN", "program": "dft", "known_error": "In our tests on 74 crystals, 83 quadrupole couplings of various elements lay typically 10% from the measured ones, and within 25% four times in five, though small ones can be far off."}, "notes": ["The gradients are for atoms at rest. Vzz is the tensor's principal value of largest size. A coupling is the size of eQVzz/h, for the isotope's tabulated quadrupole moment Q (Stone, IAEA, INDC(NDS)-0833, 2021). A site's number counts its element's sites in the structure's order.", "Spin–orbit coupling is left out, which can move the gradients at and beside In. In our tests it moved some heavy elements' by next to nothing, and Bi's in Bi₂Se₃ by over half.", "The remaining notes are on the crystal's structure and ground state.", "The gap of an oxide of Zn, Cd, In or tetravalent Sn in r²SCAN is often half the real one."], "caution": "Some of these results are doubtful; see the notes after them.", "structure": {"cell": {"a": 5.66, "b": 9.802, "c": 6.278, "beta": 107.47}, "sites": [["K", "2a", 0, 0, 0], ["K", "4g", 0, 0.3356, 0], ["In", "4h", 0, 0.1668, 0.5], ["Rh", "2d", 0, 0.5, 0.5], ["O", "4i", 0.241, 0, 0.6808], ["O", "8j", 0.22, 0.3404, 0.6814]], "relaxed_in": "r²SCAN", "starting_structure": "a calculated one from the Alexandria database"}, "values": {"sites": {"K1": {"Vzz_1e21_V_per_m2": -5.55, "asymmetry": 0.08, "isotope": "39K", "quadrupole_coupling_size_MHz": 8.09, "highest_NQR_line_MHz": 4.05}, "K2": {"Vzz_1e21_V_per_m2": -5.35, "asymmetry": 0.01, "isotope": "39K", "quadrupole_coupling_size_MHz": 7.8, "highest_NQR_line_MHz": 3.9}, "In": {"Vzz_1e21_V_per_m2": 8.19, "asymmetry": 0.01, "Vzz_axis": "at 60° to its shortest bond (to O)", "isotope": "115In", "quadrupole_coupling_size_MHz": 153, "highest_NQR_line_MHz": 25.5}, "Rh": {"Vzz_1e21_V_per_m2": -2.78, "asymmetry": 0.01}, "O1": {"Vzz_1e21_V_per_m2": 5.29, "asymmetry": 0.84, "isotope": "17O", "quadrupole_coupling_size_MHz": 3.27, "highest_NQR_line_MHz": 0.889}, "O2": {"Vzz_1e21_V_per_m2": 5.27, "asymmetry": 0.82, "isotope": "17O", "quadrupole_coupling_size_MHz": 3.26, "highest_NQR_line_MHz": 0.889}}}, "ground_state": {"method": "r²SCAN", "program": "dft", "energy_above_hull_meV_per_atom": 13, "magnetic_order": "none"}, "notes_on_the_results": {"notes": ["By Löwdin's projections, In's p orbital along the axis of Vzz holds 0.43 electrons, and the two across it 0.42 each on average. These counts move charge from anions to cations, so they compare only between sites with like neighbours, and to about 0.03 electron. In our tests an imbalance of under 0.2 electron followed the gradient poorly.", "Where the asymmetry is near 1, Vzz's sign and axis say little."]}, "run_times": {"this_property": ["r²SCAN single point with electric field gradients (12 atoms, 240 k-points): 25 s on 4 vCPUs (Intel Xeon).", "r²SCAN single point (12 atoms, 240 k-points): 32 s on 4 vCPUs (Intel Xeon).", "Together these used 3.8 vCPU-minutes."]}}